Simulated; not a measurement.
{"formula": "MnFePt2", "space_group": "P4/mmm", "property": "Bader charges", "method": {"name": "r²SCAN, with Bader's analysis of the density", "program": "our DFT code", "known_error": "In our tests on over 100 crystals, our DFT code's and VASP's mean charges of an element differed by 0.01 e in the median, and by about 0.3 e at most, in perchlorates, where our DFT code's match a calculation with all the electrons."}, "notes": ["A Bader charge is not an oxidation state: in a salt it's usually smaller, and in an alloy it also counts how the atoms share the space.", "Our own script averages the atoms' charges, and gives any maximum of the density on a bond between two like atoms of a non-metal or metalloid to those atoms.", "Electrons between the atoms, as in an electride, count as an atom's unless the density has a maximum there.", "The values leave out spin–orbit coupling.", "The remaining notes are on the crystal's structure and ground state.", "r²SCAN puts the magnetic metals Cr, Fe and Co too low in energy beside many of their compounds, so one that has been made can seem unstable, most of all where that element is among its competing phases.", "r²SCAN can give a metal moments that are too large, or that the real one lacks, and can choose the wrong order."], "structure": {"cell": {"a": 2.787, "c": 7.357}, "sites": [["Mn", "1a", 0, 0, 0], ["Fe", "1b", 0, 0, 0.5], ["Pt", "2h", 0.5, 0.5, 0.2543]], "relaxed_in": "r²SCAN", "starting_structure": "a calculated one from the Alexandria database"}, "values": {"mean_charges_e": {"Mn": 0.93, "Fe": 0.8, "Pt": -0.87}, "mean_basin_volumes_Å3": {"Mn": 10.2, "Fe": 10.1, "Pt": 18.4}}, "ground_state": {"method": "r²SCAN", "program": "our DFT code", "energy_above_hull_meV_per_atom": 15, "magnetic_order": "ferrimagnetic"}, "run_times": {"this_property": ["Our DFT code, r²SCAN single point with Bader charges (16 atoms, 972 k-points, spin-polarised): 88 s on 16 vCPUs (AMD EPYC)."]}}